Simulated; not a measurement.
{"formula": "Nb3Br8", "space_group": "R-3m", "property": "the optical frequencies, with the atoms that move in each", "method": {"name": "lattice dynamics at Γ, starting from the crystal as relaxed in rev-vdW-DF2", "program": "VASP 6.6.1", "run_in": "rev-vdW-DF2", "as_run": ["VASP calculated the vibrations at Γ from displacements in rev-vdW-DF2, for the relaxed crystal."], "in_general": "The harmonic frequencies at the zone centre of the primitive cell are calculated in the ground state's own method and magnetic order, for a metal or an insulator. They leave out the longitudinal shift, anharmonicity and the rest of the zone, so they can't show that a crystal is stable. Against 15 or more crystals' measurements, r²SCAN's and HSE06's highest frequency was typically 2 or 3% off, more if soft. Our DFT code gives the force constants, or VASP the forces on displaced atoms, from which our own scripts take them. The scripts impose the crystal's symmetry and the acoustic sum rule, and find the modes."}, "notes": ["VASP calculated the vibrations at Γ from displacements in rev-vdW-DF2, for the relaxed crystal."], "structure": {"cell": {"a": 7.082, "c": 38.827}, "sites": [["Nb", "18h", 0.1349, 0.8651, 0.4157], ["Br", "6c", 0, 0, 0.2146], ["Br", "6c", 0, 0, 0.3647], ["Br", "18h", 0.1635, 0.8365, 0.9548], ["Br", "18h", 0.1666, 0.8334, 0.5391]], "relaxed_in": "rev-vdW-DF2", "starting_structure": "a measured one from the Crystallography Open Database"}, "values": {"lowest_optical_vibration_at_Γ_in_cm⁻¹": 20, "highest_vibration_at_Γ_without_the_longitudinal_shift_in_cm⁻¹": 303}, "notes_on_the_results": {"notes": ["Optical vibrations at Γ in cm⁻¹, each with the element that has the largest share of its kinetic energy: 20 (×2, 67% Br), 45 (68% Br), 70 (×2, 98% Br), 71 (×2, 99% Br), 83 (×2, 91% Br), 87 (72% Br), 90 (×2, 90% Br), 91 (72% Br), 115 (×2, 85% Br), 118 (97% Br), 119 (×2, 86% Br), 120 (98% Br), 122 (99% Br), 126 (100% Br), 130 (×2, 89% Br), 131 (×2, 90% Br), 138 (94% Br), 138 (100% Br), 139 (100% Br), 141 (92% Br), 143 (×2, 93% Br), 143 (×2, 92% Br), 156 (×2, 88% Br), 157 (×2, 85% Br), 166 (96% Br), 167 (96% Br), 177 (×2, 95% Br), 177 (×2, 96% Br), 189 (84% Br), 197 (87% Br), 198 (×2, 63% Nb), 199 (×2, 62% Nb), 212 (71% Nb), 213 (72% Nb), 244 (×2, 78% Nb), 245 (×2, 77% Nb), 269 (79% Nb), 270 (81% Nb), 275 (×2, 68% Nb), 277 (×2, 68% Nb), 296 (60% Nb), 303 (60% Nb). In a polar crystal these are the transverse frequencies.", "Each element's frequency in cm⁻¹, if one of its atoms moved in every primitive cell, all in step, with the other atoms held, as a root mean square over sites and directions: Nb 217 and Br 147. The root mean square of all the frequencies at Γ, with the three acoustic ones as zero, is 169 cm⁻¹."]}, "run_times": {"this_calculation": ["VASP, rev-vdW-DF2 forces in one displaced cell for Γ phonons, 16 runs (22 atoms, 196 k-points): 18 to 49 min each on 16 vCPUs, summing to 8.0 h."]}}